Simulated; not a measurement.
{"formula": "ScV2Al4", "space_group": "I4/mmm", "property": "Bader charges", "method": {"name": "r²SCAN, with Bader's analysis of the density", "program": "our DFT code", "known_error": "In our tests on over 100 crystals, our DFT code's and VASP's mean charges of an element differed by 0.01 e in the median, and by about 0.3 e at most, in perchlorates, where our DFT code's match a calculation with all the electrons."}, "notes": ["A Bader charge is not an oxidation state: in a salt it's usually smaller, and in an alloy it also counts how the atoms share the space.", "Our own script averages the atoms' charges, and gives any maximum of the density on a bond between two like atoms of a non-metal or metalloid to those atoms.", "Electrons between the atoms, as in an electride, count as an atom's unless the density has a maximum there."], "caution": "The crystal's structure or ground state is in some doubt; see the notes after the results.", "values": {"mean_charges_e": {"Sc": 1.45, "V": 0.27, "Al": -0.5}, "mean_basin_volumes_Å3": {"Sc": 12.0, "V": 14.1, "Al": 18.3}}, "structure": {"cell": {"a": 6.597, "c": 5.211}, "sites": [["Sc", "2a", 0, 0, 0], ["V", "4d", 0, 0.5, 0.25], ["Al", "8h", 0.3015, 0.3015, 0]], "relaxed_in": "r²SCAN", "starting_structure": "a calculated one, made by putting other elements into a structure from the Materials Project or the Crystallography Open Database and relaxing it with the learned potential PET-OMat"}, "ground_state": {"method": "r²SCAN", "program": "our DFT code", "energy_above_hull_meV_per_atom": 0, "magnetic_order": "antiferromagnetic"}, "notes_on_the_results": {"notes": ["The remaining notes are on the crystal's structure and ground state.", "Only some starts reach its moments, and DFT often gives such a metal moments that the real one lacks, so this one's may not be real."]}, "run_times": {"this_property": ["Our DFT code, r²SCAN single point with Bader charges (14 atoms, 384 k-points, spin-polarised): 18 s on 16 vCPUs (AMD EPYC)."]}}